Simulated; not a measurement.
{"formula": "Mg2PtCu", "space_group": "Pmmm", "property": "optical response and colour of a metal", "method": {"name": "r²SCAN", "program": "dft", "known_error": "In our tests on 21 metals, its reflectance near 633 nm missed the measured one by 4 percentage points in the median, but by 19 to 28 in copper, TiN and AuAl₂, and in an earlier test by 38 in VN."}, "notes": ["The spectrum is that of independent particles, without local fields or spin–orbit coupling. The free electrons' damping isn't calculated, but taken as 0.1 eV. The transitions between bands are smeared by 0.1 eV, and their lifetimes, which would smooth peaks and dips, are left out.", "A reflectance is a flat surface's at normal incidence, and the colour is that of its mirror reflection in daylight. They and ε are means over polarisations. The film is free-standing and has that mean ε, and the sunlight is AM1.5G. The sphere is far smaller than the wavelength, and a value for a range is a mean over photon energy.", "r²SCAN puts the filled d bands of Cu too high, so any transitions from them begin too low, in a true metal by some tenths of an eV.", "The lowest plasmon is taken as the first energy at which ε₁ rises through zero with an ε₂ under 2, or under 5 if that zero is sharp. The strongest peak of energy loss can lie far higher. Over 8 eV ε₁ often grazes zero, so the plasmon can be many eV wide, and another zero could have counted. Its energy hasn't been tested against measurement."], "structure": {"cell": {"a": 3, "b": 3.379, "c": 6.069}, "sites": [["Mg", "2q", 0, 0, 0.2481], ["Pt", "1f", 0.5, 0.5, 0], ["Cu", "1h", 0.5, 0.5, 0.5]], "relaxed_in": "r²SCAN", "starting_structure": "a calculated one from the Alexandria database"}, "values": {"unscreened_plasma_energy_of_free_electrons_eV": 7.09, "least_unscreened_plasma_energy_over_polarisations_eV": 6.27, "polarisation_of_plasmon_and_onset": "along b", "lowest_plasmon_eV": 11.03, "interband_onset_eV": null, "reflectance_percent": {"450 nm": 67, "550 nm": 74, "633 nm": 76, "650 nm": 76}, "permittivity_at_633_nm": {"ε1": -17, "ε2": 13}, "interband_ε2": {"0.5 eV": 57, "0.75 eV": 48, "1 eV": 41, "1.25 eV": 29, "1.5 eV": 18, "2 eV": 12, "3 eV": 7.1, "5 eV": 4.0}, "plasmonic_quality_−ε1/ε2_at_633_nm": 1.3, "colour_CIELAB": {"L*": 89, "a*": -1, "b*": 6, "C*": 6}, "sunlight_absorbed_by_an_opaque_piece_percent": 22, "daylight_through_a_10_nm_film_percent": 31, "width_of_hyperbolic_range_eV": 0.0, "absorption_of_a_small_sphere_in_water_um2_per_um3": {"400 to 700 nm": 20, "700 to 1350 nm": 2.8}, "mean_interband_ε2_from_800_to_2500_nm": 38}, "ground_state": {"method": "r²SCAN", "program": "dft", "energy_above_hull_meV_per_atom": 75, "magnetic_order": "none"}, "notes_on_the_results": {"notes": ["The free electrons' plasma energy is 7.09 eV (6.3 along a, 7.6 along b and 7.4 along c). The plasmon is given for light polarised along b, where the crystal conducts best. That polarisation's ε₁ first rises through zero at 7.41 eV, but with an ε₂ of 2.4 that is too damped to count as a plasmon. With such a loss a zero counts only if its width is under a fifth of its energy, and this one's width is more than that energy. The lowest zero that is sharp, or has little loss, is the plasmon at 11.03 eV.", "For light polarised along b, the ε₂ of the transitions between bands is already over 1 at 0.3 eV, the lowest energy that is looked at, so no onset is given. A clear window, in which it stays under 1 just above the plasmon, is looked for only where the plasmon lies under 5 eV.", "At 633 nm, by axis, ε is −9.3 + 16i along a, −22 + 14i along b and −21 + 9.7i along c. Depending on the polarisation, it reflects 64% along a, 80% along b and 85% along c, a contrast of 21 points.", "The absorption of a small sphere of it in water has no strong, clear peak between 0.5 and 5 eV, but rises to 124 μm² per μm³ by 5 eV. The sphere's plasmon needs ε₁ near −3.5 and a small ε₂.", "From 7.41 eV to 8 eV, the highest that is looked at, ε₁ is negative for one polarisation and positive for another. But to count as hyperbolic it has to be larger in size than ε₂ in both, and no such range is 0.05 eV wide. Within that stretch it comes nearest at 7.76 eV, where ε is −0.11 + 2.7i along a, 0.05 + 2.5i along b and −0.56 + 2.3i along c.", "The remaining notes are on the crystal's structure and ground state.", "Another structure of this formula, one built by analogy with a form of Mg₂PtAg, in space group Fm-3m, lies 46 meV per atom below the crystal."]}, "run_times": {"this_property": ["r²SCAN single point with independent-particle optics (4 atoms, 900 k-points, 450-point k-mesh for the optics, 55 bands, k·p interpolation between the k-points): 65 s on 4 vCPUs (Intel Xeon)."]}}